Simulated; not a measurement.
{"formula": "Y2Cu4AlGe3", "space_group": "P-4m2", "property": "electric field gradients and quadrupole couplings", "method": {"name": "r²SCAN", "program": "dft", "known_error": "In our tests on 74 crystals, 83 quadrupole couplings of various elements lay typically 10% from the measured ones, and within 25% four times in five, though small ones can be far off."}, "notes": ["The gradients are for atoms at rest. Vzz is the tensor's principal value of largest size. A coupling is the size of eQVzz/h, for the isotope's tabulated quadrupole moment Q (Stone, IAEA, INDC(NDS)-0833, 2021). A site's number counts its element's sites in the structure's order."], "caution": "Some of these results are doubtful; see the notes after them.", "structure": {"cell": {"a": 4, "c": 10.376}, "sites": [["Y", "2g", 0, 0.5, 0.2412], ["Cu", "1a", 0, 0, 0], ["Cu", "1b", 0.5, 0.5, 0], ["Cu", "2g", 0, 0.5, 0.6384], ["Al", "1c", 0.5, 0.5, 0.5], ["Ge", "1d", 0, 0, 0.5], ["Ge", "2g", 0, 0.5, 0.8661]], "relaxed_in": "r²SCAN", "starting_structure": "a calculated one from the Alexandria database"}, "values": {"sites": {"Y": {"Vzz_1e21_V_per_m2": 4.04, "asymmetry": 0.71}, "Cu1": {"Vzz_1e21_V_per_m2": -0.24, "asymmetry": 0.0, "Vzz_axis": "along c", "isotope": "63Cu", "quadrupole_coupling_size_MHz": 1.29, "highest_NQR_line_MHz": 0.646}, "Cu2": {"Vzz_1e21_V_per_m2": -0.56, "asymmetry": 0.0, "Vzz_axis": "along c", "isotope": "63Cu", "quadrupole_coupling_size_MHz": 2.96, "highest_NQR_line_MHz": 1.48}, "Cu3": {"Vzz_1e21_V_per_m2": -1.35, "asymmetry": 0.15, "Vzz_axis": "along c (towards a neighbouring Ge)", "isotope": "63Cu", "quadrupole_coupling_size_MHz": 7.21, "highest_NQR_line_MHz": 3.62}, "Al": {"Vzz_1e21_V_per_m2": -2.69, "asymmetry": 0.0, "isotope": "27Al", "quadrupole_coupling_size_MHz": 9.55, "highest_NQR_line_MHz": 2.86}, "Ge1": {"Vzz_1e21_V_per_m2": -5.8, "asymmetry": 0.0, "isotope": "73Ge", "quadrupole_coupling_size_MHz": 27.5, "highest_NQR_line_MHz": 4.58}, "Ge2": {"Vzz_1e21_V_per_m2": -0.67, "asymmetry": 0.68, "isotope": "73Ge", "quadrupole_coupling_size_MHz": 3.19, "highest_NQR_line_MHz": 0.511}}}, "ground_state": {"method": "r²SCAN", "program": "dft", "energy_above_hull_meV_per_atom": 16, "magnetic_order": "none"}, "notes_on_the_results": {"notes": ["At Cu1, a coarser mesh of k-points changes the gradient by 6%.", "By Löwdin's projections, Cu1's d orbitals hold 9.70 electrons, and dxy + dx²−y² − (dxz + dyz)/2 − dz² is +0.03, with z along the axis of Vzz; Cu2's d orbitals hold 9.70 electrons, and dxy + dx²−y² − (dxz + dyz)/2 − dz² is +0.03, with z along the axis of Vzz; Cu3's d orbitals hold 9.69 electrons, and dxy + dx²−y² − (dxz + dyz)/2 − dz² is +0.01, with z along the axis of Vzz. These counts move charge from anions to cations, so they compare only between sites with like neighbours, and to about 0.03 electron. A positive imbalance makes Vzz more positive, but uneven p orbitals, which aren't counted, often outweigh it.", "At Y, Al, Ge1 and Ge2, a coarser mesh of k-points may change the gradient by up to a quarter, or by 0.04 × 10²¹ V/m² where it is small."]}, "run_times": {"this_property": ["r²SCAN single point with electric field gradients (10 atoms, 2,400 k-points): 32 s on 16 vCPUs (AMD EPYC).", "r²SCAN single point with electric field gradients (10 atoms, 1,152 k-points): 51 s on 4 vCPUs (AMD EPYC).", "r²SCAN single point (10 atoms, 576 k-points): 41 s on 4 vCPUs (AMD EPYC).", "Together these used 15 vCPU-minutes."]}}